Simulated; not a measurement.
{"formula": "Rb3Np2S7", "space_group": "Cmmm", "property": "Mössbauer parameters", "of": {"nucleus": "237Np"}, "method": {"name": "r²SCAN+rVV10", "program": "dft", "known_error": "In our tests its isomer shifts missed 6 measured ones by 6 mm/s on average, of a range of 92."}, "notes": ["The parameters are for atoms at rest. They are calculated with harder PAW data than usual. Velocities are for the γ ray of 59.54 keV. The coupling is eQVzz, for the ground level's tabulated quadrupole moment Q of +3886 mb (Stone, IAEA, INDC(NDS)-0833, 2021).", "The isomer shift is against NpAl₂, from the density at the nucleus by a straight line that is fitted to the measured shifts of 6 sites. So few sites, of which only one is in a metal, make the known error itself unsure. The one of Np(VI) was missed by 16 mm/s when it was left out of the fit. We haven't compared this nucleus's calculated couplings with measured ones.", "Spin–orbit coupling is left out, which can move the gradients at and beside Np. In our tests it moved some heavy elements' by next to nothing, and Bi's in Bi₂Se₃ by over half.", "The gradients are those of the magnetic state, whose order, uneven filling of the orbitals or slight distortion can give a site a gradient or an asymmetry that the structure's symmetry forbids.", "The remaining notes are on the crystal's structure and ground state.", "A partly filled 5f shell has several states in r²SCAN, and a calculation can end in one that is up to 0.1 eV per atom above the lowest, with another gap and another ranking of the magnetic orders.", "The ground state's moments on neptunium are the spins alone, without the orbital moments that spin–orbit coupling brings. The real moments on neptunium, and their order, may be quite different, or they may vanish.", "r²SCAN puts the filled 5f levels of neptunium too high and the empty ones too low, which can close a gap.", "r²SCAN+rVV10 can give a metal moments that are too large, or that the real one lacks, and can choose the wrong order."], "values": {"sites": {"Np": {"isomer_shift_mm_per_s": -27, "quadrupole_coupling_mm_per_s": null}}}, "structure": {"cell": {"a": 5.188, "b": 25.1, "c": 5.151}, "sites": [["Rb", "2a", 0, 0, 0], ["Rb", "4i", 0, 0.1918, 0], ["Np", "4j", 0, 0.3973, 0.5], ["S", "2c", 0.5, 0, 0.5], ["S", "4i", 0, 0.3995, 0], ["S", "4j", 0, 0.1005, 0.5], ["S", "4j", 0, 0.3, 0.5]], "relaxed_in": "r²SCAN+rVV10", "starting_structure": "a calculated one from the Alexandria database"}, "ground_state": {"method": "r²SCAN+rVV10", "program": "dft", "energy_above_hull_meV_per_atom": 133, "magnetic_order": "antiferromagnetic"}, "notes_on_the_results": {"notes": ["At Np the calculation gives a quadrupole coupling eQVzz of +17.60 mm/s, from Vzz = +9.00 along b (towards a neighbouring S) and η = 0.37, with Vzz in 10²¹ V/m².", "No quadrupole coupling is given as a value, since the f shell may be partly filled, and this calculation can't be relied on for which of its orbitals are filled.", "No hyperfine field is given, since at Np it usually comes mostly from the 5f electrons' orbital moment, which needs spin–orbit coupling.", "The remaining notes are on the crystal's structure and ground state.", "Spin–orbit coupling takes the ground state's density of states at the Fermi level from 0.16 to 0.22 per eV per atom."]}, "run_times": {"this_property": ["r²SCAN+rVV10 single point with electric field gradients, 2 runs (12 atoms, spin-polarised, 800 eV cutoff): 4.2 min (256 k-points) and 12 min (576 k-points) on 16 vCPUs."]}}